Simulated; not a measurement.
{"formula": "Ba2LaIn2Sb4", "space_group": "C2/m", "property": "relaxed structure and formation energy", "method": {"name": "r²SCAN+rVV10", "program": "dft"}, "notes": ["A learned potential took the relaxation's first steps, and DFT finished it. No distortion of lower symmetry was looked for, except any that an order of spins or orbitals brings, so the crystal may be unstable against one.", "The values with spin–orbit coupling rest on a further run, with no atom moved. All the others leave it out.", "The hull is built from a list of measured and predicted phases of these elements, in the same method. Most of those were relaxed by a learned potential and then loosely by DFT, which in a few left the potential's cell as it was.", "The states at the Fermi level are averaged over about 0.1 eV.", "A label such as Sb1 counts that element's sites, in the structure's order.", "Our list of phases has no other structure of this formula, so none was compared."], "structure": {"cell": {"a": 16.926, "b": 4.784, "c": 8.197, "beta": 109.47}, "sites": [["Ba", "4i", 0.1277, 0, 0.5701], ["La", "2a", 0, 0, 0], ["In", "4i", 0.3293, 0, 0.0058], ["Sb", "4i", 0.2087, 0, 0.2088], ["Sb", "4i", 0.4898, 0, 0.2654]], "relaxed_in": "r²SCAN+rVV10", "before_relaxation": {"source": "a calculated one from the Alexandria database", "space_group": "C2/m", "cell": {"a": 17.019, "b": 4.856, "c": 8.235, "beta": 108.87}, "sites": [["Ba", "4i", 0.1285, 0, 0.5723], ["La", "2a", 0, 0, 0], ["In", "4i", 0.3306, 0, 0.0058], ["Sb", "4i", 0.2076, 0, 0.2086], ["Sb", "4i", 0.4917, 0, 0.2674]]}}, "values": {"formation_energy_eV_per_atom": -0.939, "energy_above_hull_meV_per_atom": 54, "cohesive_energy_eV_per_atom": 3.73, "band_gap_eV": 0.0, "states_at_fermi_level_per_eV_per_atom": 0.38, "unenhanced_sommerfeld_coefficient_mJ_per_K2_per_mol_of_atoms": 0.89, "density_g_per_cm3": 6.0, "volume_Å3_per_atom": 34.77, "magnetic_order": "none", "formation_energy_with_spin_orbit_eV_per_atom": -0.942, "band_gap_with_spin_orbit_eV": 0.0, "states_at_fermi_level_with_spin_orbit_per_eV_per_atom": 0.38, "dimensions_of_bonding": 3, "is_polar": false, "nearest_neighbours_Å": {"In–Sb": 2.84, "La–Sb": 3.28, "Ba–Sb": 3.64}, "neighbours": {"Ba": "7 Sb (2 at 3.64, 3 at 3.65 and 2 at 3.68 Å), 3 In (1 at 4.03 and 2 at 4.08 Å) and 1 Ba at 4.09 Å", "La": "6 Sb (4 at 3.28 and 2 at 3.37 Å) and 4 In at 3.76 Å", "In": "4 Sb (1 at 2.84, 2 at 2.91 and 1 at 3.03 Å), 2 In at 3.57 Å, 2 La at 3.76 Å and 3 Ba (1 at 4.03 and 2 at 4.08 Å)", "Sb1": "3 In (2 at 2.91 and 1 at 3.03 Å), 1 La at 3.37 Å and 3 Ba at 3.65 Å", "Sb2": "1 In at 2.84 Å, 2 La at 3.28 Å and 4 Ba (2 at 3.64 and 2 at 3.68 Å)"}, "shortest_distances_of_other_pairs_Å": {"Sb–Sb": 3.75}, "lowest_mixture_of_other_formulas": [{"formula": "Ba5In4Sb6", "space_group": "Pmmn", "share_of_atoms": 0.625, "formation_energy_eV_per_atom": -0.953, "structure_is_from": "the Materials Project"}, {"formula": "LaSb", "space_group": "Fm-3m", "share_of_atoms": 0.222, "formation_energy_eV_per_atom": -1.52, "structure_is_from": "the Materials Project"}, {"formula": "InSb", "space_group": "F-43m", "share_of_atoms": 0.111, "formation_energy_eV_per_atom": -0.201, "structure_is_from": "the Materials Project"}, {"formula": "BaSb2", "space_group": "P2_1/m", "share_of_atoms": 0.042, "formation_energy_eV_per_atom": -0.903, "structure_is_from": "the Materials Project"}], "energy_above_that_mixture_meV_per_atom": 54}, "notes_on_the_results": {"notes": ["The formation energy is relative to bcc Ba, double hcp La, fcc In and rhombohedral Sb.", "No moments survive from a start with parallel spins."], "on_the_method": {"known_error": "On compounds with a large volume per atom in our tests, it missed measured formation enthalpies by 0.06 eV per atom and volumes by 1.7% on average. Its competing phases and elements may have used any of our builds. Put on one zero, their energies agreed within 0.13 meV per atom in nine of ten, but about one magnetic run in fifty ended in another state."}}, "run_times": {"relaxation_and_ground_state": ["The learned potential PET-MAD, first guess at the structure, which DFT may not use (9 atoms): 9 s on 4 vCPUs (AMD EPYC).", "r²SCAN+rVV10 single point, 2 runs (9 atoms): 17 s (36 k-points, spin-polarised) and 17 s (120 k-points, light settings) on 4 vCPUs (AMD EPYC).", "r²SCAN+rVV10 single point, 2 runs (9 atoms): 7 s (120 k-points, spin-polarised, light settings) and 14 s (300 k-points) on 16 vCPUs (AMD EPYC).", "r²SCAN+rVV10 relaxation, 2 runs (9 atoms): 20 s (135 k-points, 7 steps) and 20 s (300 k-points, 4 steps) on 16 vCPUs (AMD EPYC).", "r²SCAN+rVV10 single point with band energies (9 atoms, 160 k-points, bands at 214 k-points): 17 s on 16 vCPUs (AMD EPYC).", "r²SCAN+rVV10 single point with density of states (9 atoms, 72 k-points, 576-point k-mesh for the density of states): 12 s on 16 vCPUs (AMD EPYC).", "r²SCAN+rVV10+SOC single point with density of states (9 atoms, 72 k-points, 576-point k-mesh for the density of states): 48 s on 16 vCPUs (AMD EPYC).", "Together these used 40 vCPU-minutes."]}}